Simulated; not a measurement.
{"formula": "MgRh4Ir", "space_group": "C2/m", "property": "Mössbauer parameters", "of": {"nucleus": "193Ir"}, "method": {"name": "r²SCAN", "program": "dft", "known_error": "These runs use's own PAW data, which differ from the ground state's."}, "notes": ["Spin–orbit coupling is left out, which can move the gradients at and beside Ir. In our tests it moved some heavy elements' by next to nothing, and Bi's in Bi₂Se₃ by over half."], "structure": {"cell": {"a": 8.98, "b": 2.717, "c": 7.693, "beta": 115.23}, "sites": [["Mg", "2a", 0, 0, 0], ["Rh", "4i", 0.3317, 0, 0.1717], ["Rh", "4i", 0.3366, 0, 0.6643], ["Ir", "2c", 0, 0, 0.5]], "relaxed_in": "r²SCAN", "starting_structure": "a calculated one from the Alexandria database"}, "values": {"sites": {"Ir": {"isomer_shift_mm_per_s": 0.66, "quadrupole_splitting_mm_per_s": -0.62, "Vzz_1e21_V_per_m2": -3.86, "asymmetry": 0.54, "Vzz_axis": "at 42° to its shortest bond (to Rh)"}}}, "ground_state": {"method": "r²SCAN", "program": "dft", "energy_above_hull_meV_per_atom": 99, "magnetic_order": "none"}, "notes_on_the_results": {"notes": ["The parameters are for atoms at rest. Velocities are for the γ ray of 73 keV. The splitting has the sign of eQVzz, for the ground level's tabulated quadrupole moment Q of +751 mb (Stone, IAEA, INDC(NDS)-0833, 2021).", "By Löwdin's projections in the DFT code, Ir's d orbitals hold 7.84 electrons, and dxy + dx²−y² − (dxz + dyz)/2 − dz² is −0.03, with z along the axis of Vzz. These counts move charge from anions to cations, so they compare only between sites with like neighbours, and to about 0.03 electron. A positive imbalance makes Vzz more positive, but uneven p orbitals, which aren't counted, often outweigh it.", "The isomer shift is against Ir metal, from the density at the nucleus by a straight line that is fitted to the measured shifts of 7 sites. So few sites make the known error itself unsure, and five of them are complex ions, which we calculated in salts of our own choice."]}, "run_times": {"this_property": ["r²SCAN single point with electric field gradients (6 atoms, 4,500 k-points): 91 s on 16 vCPUs (Intel Xeon).", "r²SCAN single point with electric field gradients on a coarser k-mesh as a check (6 atoms, 2,304 k-points): 39 s on 4 vCPUs (Intel Xeon).", "r²SCAN single point (6 atoms, 972 k-points): 47 s on 4 vCPUs (Intel Xeon).", "Together these used 30 vCPU-minutes."]}}